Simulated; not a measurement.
{"formula": "LaGeSi", "space_group": "Imma", "property": "orbital make-up of the electronic states", "method": {"name": "r²SCAN, with Löwdin's projections of the states", "program": "our DFT code", "known_error": "In our tests on 61 crystals, our DFT code and VASP agreed within 0.05 eV on a centre and 1 point on a share nine times in ten, but another choice of orbitals often changes a share by 10 to 60% of itself, and typically moves a centre by 0.1 eV, or by 0.3 for an early metal's d and 0.7 for a metal's p."}, "notes": ["Our DFT code projects the states on free atoms' orbitals, made orthogonal by Löwdin's method, and our own script averages over energy, so counts and shares are approximate.", "A shell's centre is the mean energy of the middle 80% of its filled states, over all its element's atoms, and its marks are the means around their 10% and 90% points. Its count includes its share of the bonds, so a formally empty shell has one too.", "Energies are from the Fermi level, and states are counted down to −12 eV, or −17 for La 5d, Ge 4s, Ge 4p and Si 3p. A shell may have gaps between its marks, so its centre is a mean and needn't be a level. Weight in a distant band can pull a mark far out, and the centre too.", "Densities of states are of both spins, and are converged to about 5%, except beside narrow peaks and in dips. Those at the Fermi level are averaged over about 0.1 eV, so beside a steep edge they take in its tail.", "The rest of the states lies in shells that aren't named, such as most elements' outer s, or in no orbital, as between the atoms. Most metals' empty p shells aren't projected on, so their neighbours' counts and shares take in part of that weight.", "The d shell of La is wide enough to take in part of the neighbours' states, so its weight in the filled states and at the Fermi level can be too high.", "The f shell of La is empty in the free atom, so its count is mixed in from other states, and its weight in the filled states and at the Fermi level depends much on the projection."], "values": {"filled_shells": {"La 5d": {"electrons_per_atom": 2.2, "centre_eV": -2.63, "lower_mark_eV": -8.4, "upper_mark_eV": -0.5}, "La 4f": {"electrons_per_atom": 0.2, "centre_eV": -1.52, "lower_mark_eV": -5.7, "upper_mark_eV": -0.1}, "Ge 4s": {"electrons_per_atom": 1.3, "centre_eV": -8.88, "lower_mark_eV": -11.3, "upper_mark_eV": -2.4}, "Ge 4p": {"electrons_per_atom": 2.7, "centre_eV": -3.5, "lower_mark_eV": -8.0, "upper_mark_eV": -1.2}, "Si 3p": {"electrons_per_atom": 2.8, "centre_eV": -3.79, "lower_mark_eV": -8.2, "upper_mark_eV": -1.3}}, "states_at_the_fermi_level_per_eV_per_atom": 0.47, "mean_states_per_eV_per_atom_in_ranges_from_the_fermi_level": {"−1.5 to 0 eV": 0.34, "−0.3 to 0 eV": 0.48, "0 to 0.3 eV": 0.46, "0 to 1.5 eV": 0.63}, "shares_at_the_fermi_level_percent": {"La 5d": 34, "Ge 4p": 19, "Si 3p": 16, "La 4f": 11, "Ge 4s": 8, "the rest": 12}, "states_at_the_fermi_level_per_eV_per_atom_of_its_element": {"La 5d": 0.49, "La 4f": 0.15, "Ge 4s": 0.11, "Ge 4p": 0.27, "Si 3p": 0.23}}, "structure": {"cell": {"a": 4.327, "b": 4.47, "c": 14.213}, "sites": [["La", "4e", 0, 0.25, 0.1267], ["Ge", "4e", 0, 0.25, 0.5436], ["Si", "4e", 0, 0.25, 0.713]], "relaxed_in": "r²SCAN", "starting_structure": "a calculated one from the Open Quantum Materials Database"}, "ground_state": {"method": "r²SCAN", "program": "our DFT code", "energy_above_hull_meV_per_atom": 17, "magnetic_order": "none"}, "notes_on_the_results": {"notes": ["Within 1.5 eV of the Fermi level the density of states, per eV and atom and averaged over about 0.1 eV, is highest (0.89) at the upper end of that range. Within 1.5 eV of the Fermi level it is lowest (0.25) at −0.70 eV."]}, "run_times": {"this_property": ["Our DFT code, r²SCAN single point with density of states (6 atoms, 9×9×9 k-mesh, 16×16×16 k-mesh for the density of states): 23 s on 16 vCPUs (AMD EPYC)."]}}